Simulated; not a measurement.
{"formula": "Ca3Ag2Si4", "space_group": "C2/m", "property": "optical response and colour of a metal", "method": {"name": "r²SCAN", "program": "dft", "known_error": "In our tests on 21 metals, its reflectance near 633 nm missed the measured one by 4 percentage points in the median, but by 19 to 28 in copper, TiN and AuAl₂, and in an earlier test by 38 in VN."}, "notes": ["The spectrum is that of independent particles, without local fields or spin–orbit coupling. The free electrons' damping isn't calculated, but taken as 0.1 eV. The transitions between bands are smeared by 0.1 eV, and their lifetimes, which would smooth peaks and dips, are left out.", "A reflectance is a flat surface's at normal incidence, and the colour is that of its mirror reflection in daylight. They and ε are means over polarisations. The film is free-standing and has that mean ε, and the sunlight is AM1.5G. The sphere is far smaller than the wavelength, and a value for a range is a mean over photon energy.", "r²SCAN puts the filled d bands of Ag too high, so any transitions from them begin too low, in a true metal by some tenths of an eV.", "The lowest plasmon is taken as the first energy at which ε₁ rises through zero with an ε₂ under 2, or under 5 if that zero is sharp. The strongest peak of energy loss can lie far higher. Over 8 eV ε₁ often grazes zero, so the plasmon can be many eV wide, and another zero could have counted. Its energy hasn't been tested against measurement."], "structure": {"cell": {"a": 11.397, "b": 4.095, "c": 8.574, "beta": 100.68}, "sites": [["Ca", "2a", 0, 0, 0], ["Ca", "4i", 0.3361, 0, 0.332], ["Ag", "4i", 0.3879, 0, 0.7227], ["Si", "4i", 0.0516, 0, 0.3977], ["Si", "4i", 0.2789, 0, 0.9444]], "relaxed_in": "r²SCAN", "starting_structure": "a calculated one from the Alexandria database"}, "values": {"unscreened_plasma_energy_of_free_electrons_eV": 3.45, "least_unscreened_plasma_energy_over_polarisations_eV": 2.12, "polarisation_of_plasmon_and_onset": "in the direction in which the crystal conducts best", "lowest_plasmon_eV": 13.42, "interband_onset_eV": null, "reflectance_percent": {"450 nm": 42, "550 nm": 40, "633 nm": 41, "650 nm": 41}, "permittivity_at_633_nm": {"ε1": 6.2, "ε2": 13}, "interband_ε2": {"0.5 eV": 12, "0.75 eV": 11, "1 eV": 15, "1.25 eV": 12, "1.5 eV": 10, "2 eV": 13, "3 eV": 13, "5 eV": 6.5}, "colour_CIELAB": {"L*": 70, "a*": 1, "b*": -2, "C*": 2}, "sunlight_absorbed_by_an_opaque_piece_percent": 56, "daylight_through_a_10_nm_film_percent": 33, "width_of_hyperbolic_range_eV": 0.19, "absorption_of_a_small_sphere_in_water_um2_per_um3": {"400 to 700 nm": 14, "700 to 1350 nm": 7.6}, "mean_interband_ε2_from_800_to_2500_nm": 12}, "ground_state": {"method": "r²SCAN", "program": "dft", "energy_above_hull_meV_per_atom": 51, "magnetic_order": "none"}, "notes_on_the_results": {"notes": ["The free electrons' plasma energy is 3.45 eV (4.7 along b, 3.1 at 31° from a and 2.1 at 42° from c). The plasmon is given for light polarised in the direction in which the crystal conducts best. That polarisation's ε₁ first rises through zero at 1.39 eV, but with an ε₂ of 9.3 that is too damped to count as a plasmon. The lowest zero that is sharp, or has little loss, is the plasmon at 13.42 eV.", "Up to 8 eV, the mean ε₂ of the transitions between bands has local peaks of 16 at 1.1 eV and 13 at 3.0 eV. For light polarised in the direction in which the crystal conducts best, the ε₂ of the transitions between bands is already over 1 at 0.3 eV, the lowest energy that is looked at, so no onset is given. A clear window, in which it stays under 1 just above the plasmon, is looked for only where the plasmon lies under 5 eV.", "At 633 nm, by axis, ε is 2.3 + 14i along b, 7.6 + 8.2i at 34° from a and 8.7 + 17i at 23° from c. Depending on the polarisation, the reflectance runs from 33 to 46%, a contrast of 13 points.", "Between 0.5 and 5 eV, a small sphere of it in water absorbs with its most prominent peak at 1.36 eV, where its cross-section for each volume is 10 μm² per μm³ and ε is −0.94 + 9.4i for the polarisation that absorbs most. By 5 eV that cross-section has risen further, to 75. The sphere's plasmon needs ε₁ near −3.5 and a small ε₂.", "From 0.70 eV to 0.89 eV the crystal is hyperbolic: ε₁ is negative for one polarisation and positive for another, and in both larger in size than ε₂. The loss matters least at 0.78 eV, where ε is −24 + 19i along b and 13 + 10i perpendicular to the ab plane. Its lower end is set by the positive ε₁, and just beyond it ε is 9.1 + 9.4i nearly perpendicular to the ab plane. Its upper end is set by the negative ε₁, and just beyond it ε is −16 + 16i along b."]}, "run_times": {"this_property": ["r²SCAN single point with independent-particle optics (9 atoms, 384 k-points, 114 bands, k·p interpolation between the k-points): 42 s on 16 vCPUs (AMD EPYC)."]}}